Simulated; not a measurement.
{"formula": "InSnF7", "space_group": "P2_1/c", "property": "band gap", "method": {"name": "HSE06, without phonons or spin–orbit coupling, but for the values that name the coupling", "program": "dft"}, "notes": ["The change that spin–orbit coupling makes to the gap is from HSE06 made self-consistent with it."], "structure": {"cell": {"a": 8.558, "b": 5.397, "c": 11.665, "beta": 117}, "sites": [["In", "4e", 0.1848, 0.2394, 0.2654], ["Sn", "4e", 0.2699, 0.738, 0.043], ["F", "4e", 0.0136, 0.7449, 0.9478], ["F", "4e", 0.0337, 0.5909, 0.7325], ["F", "4e", 0.26, 0.5368, 0.182], ["F", "4e", 0.2632, 0.0775, 0.4539], ["F", "4e", 0.2796, 0.0262, 0.1497], ["F", "4e", 0.2933, 0.5543, 0.4141], ["F", "4e", 0.4737, 0.2086, 0.3647]], "relaxed_in": "r²SCAN", "starting_structure": "a guess, made by putting other elements into another crystal's structure, and relaxing or resizing it with learned potentials"}, "values": {"band_gap_eV": 5.7, "gap_type": "direct", "valence_top_at": "Γ", "conduction_bottom_at": "Γ", "least_direct_gap_eV": 5.7, "band_gap_with_spin_orbit_eV": 5.7, "least_direct_gap_with_spin_orbit_eV": 5.7}, "ground_state": {"method": "r²SCAN", "program": "dft", "energy_above_hull_meV_per_atom": 0, "band_gap_eV": 4.29, "band_gap_with_spin_orbit_eV": 4.29, "magnetic_order": "none"}, "notes_on_the_results": {"on_the_method": {"known_error": "In our tests on ten ionic halides to which it gave 4 to 6 eV, HSE06 was 1.1 to 2.6 eV narrower than the measured band gap."}}, "run_times": {"this_property": ["HSE06 single point with band energies (36 atoms, 12 k-points, bands at 7 k-points): 41 s on 16 vCPUs (AMD EPYC).", "HSE06 single point (36 atoms, 12 k-points): 22 s on 16 vCPUs (AMD EPYC).", "HSE06+SOC single point (36 atoms, 12 k-points): 1.9 min on 32 vCPUs (AMD EPYC).", "Together these used 79 vCPU-minutes."]}}